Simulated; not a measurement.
{"formula": "Rb2CoS2", "space_group": "Ibam", "property": "band gap", "method": {"name": "HSE06, without phonons or spin–orbit coupling", "program": "dft", "known_error": "In our tests on 44 magnetic insulators of 3d metals, HSE06 missed the measured gap, mostly an edge of absorption, by 0.7 eV on average, and was usually too wide."}, "notes": ["HSE06 can open a false gap in a magnetic chalcogenide, pnictide or intermetallic compound of V, Cr, Fe, Co or Ni that is really a metal, or make a real gap far too wide: in one of our tests three times the measured one.", "Excitations within a partly filled d shell can absorb light far below this gap.", "Coordinates of k are in the reciprocal axes of the conventional cell.", "The remaining notes are on the crystal's structure and ground state.", "r²SCAN+rVV10 can choose the wrong magnetic order, or give one to a crystal that really has none."], "structure": {"cell": {"a": 6.887, "b": 13.056, "c": 6.135}, "sites": [["Rb", "8j", 0.1609, 0.352, 0], ["Co", "4a", 0, 0, 0.25], ["S", "8j", 0.175, 0.0966, 0]], "relaxed_in": "r²SCAN+rVV10", "starting_structure": "a calculated one from the Materials Project"}, "values": {"band_gap_eV": 3.74, "gap_type": "indirect, but nearly direct", "valence_top_at": "zone-boundary point k = (0, 0.5, 0.5)", "conduction_bottom_at": "Γ", "least_direct_gap_eV": 3.75, "least_direct_gap_at": "zone-boundary point k = (0.5, 0, 0.5)"}, "ground_state": {"method": "r²SCAN+rVV10", "program": "dft", "energy_above_hull_meV_per_atom": 0, "band_gap_eV": 1.59, "magnetic_order": "antiferromagnetic"}, "run_times": {"this_property": ["HSE06 single point with band energies (10 atoms, 32 k-points, bands at 5 k-points, spin-polarised): 54 s on 16 vCPUs (AMD EPYC)."]}}